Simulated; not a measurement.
{"series": "Selective deposition: a molecule's loss from a layer of each inhibitor on amorphous Si₃N₄ with 4.3 NH₂ and 4.3 NH per nm², by heat", "what_changes": "the inhibitor", "about": "These values are gathered from the members' own records, and the series may have further members that aren't given here. A pair of members is compared in the methods that have both. The methods disagree on it if two put it in opposite orders, each by more than any stated margin, and it's otherwise too close to tell if one is within that margin. Signs are counted likewise. A percentage is null where the mean size is within the margin. Agreement between methods doesn't show that they're right.", "quantities": [{"quantity": "the energy of the fastest reaction's top, from the reactants, in eV", "methods_and_checks": ["Each member is the first loss from one small, full layer, of a molecule from its better-held half (or of the nearest pairs, for a disulfide). A molecule's going back as it came is left out of the losses by heat. Which sorts were searched depends on what lies near those molecules, such as a proton of the face's, so a difference between members may be their packings' doing. A lower path, or another reaction altogether, may exist. Plane-wave PAW DFT on slabs in the DFT code. Learned potentials proposed the structures, r²SCAN+rVV10 converged them, and any other method is a single point on those. Energies have no zero-point terms. The fastest of the searched reactions is taken for each member, by transition-state theory at 250 °C and 10 Pa, so its sort can change along the series. No rate can exceed the gas's collisions with a site. A star marks what is bound to the surface, and an amorphous face is one small patch, whose sites may not be typical. A product can fall back until its by-product leaves, or until a further step uses it up, which is assumed to take a second. An H atom that splits off an arriving molecule on a metal is assumed not to return. This method's transition states missed our check against measurements: r²SCAN+rVV10 put 18 of 19, mostly of small molecules on silicon and metals, lower against the gas than experiments do, and was off by 0.38 eV on average (76% of their mean size, or 3.7 decades in a rate at 250 °C), and rev-vdW-DF2 by 0.30 eV (59%). A second check judged r²SCAN+rVV10's mean errors by pass marks that we fixed beforehand. Its measurements are mostly of small molecules, and its desorptions mostly of weakly bound ones, near 200 K. The 55 free-energy barriers to desorption from metals were 22% off, mostly too high, which passes, but is no better than guessing one value for all (rev-vdW-DF2 was 30% off, mostly too low, and misses). Without Au and Ag r²SCAN+rVV10's error is 32%, which would miss. The 31 on bare oxides and graphite were 18% off, which passes (rev-vdW-DF2 was 29% off, and misses). The 20 prefactors of desorption were 1.5 decades off, mostly too high, which only just passes, but is no better than guessing one value for all. The 16 free-energy barriers to a first reaction on metals were 26% off, mostly too low, which misses (rev-vdW-DF2 was 26% off, mostly too low, and misses). The 14 free-energy barriers to a layer's decomposition on metals were 51% off, mostly too high, which misses, and is no better than guessing one value for all (rev-vdW-DF2 was 50% off, and misses). The worst was four times too high, in a perfect layer that left its fragments no free site, and 3 more layers gave no value. The 10 chances that a precursor reacts at a collision were 4.2 decades off, too high in 8, which misses, and is no better than guessing one value for all (rev-vdW-DF2 was 4.0 decades off, too high in 8, and misses). About half of those references are our estimates from the dose that saturates a face, whereas the calculation is for its best site. The 12 chances that H₂ or CH₄ reacts at a collision with a metal were 1.6 decades off, too high in 12, which passes (rev-vdW-DF2 was 1.0 decades off, too high in 10, and passes). The 43 full layers' densities were 27% off, which misses. On metals the outcome was right for 42 of 43 molecules that react on heating, and 18 of 27 that leave whole, which misses. Another 5 of its slowest cases hadn't ended. No rate was checked for a precursor of Mo, Ru or Hf, on a native oxide, or for any precursor on a layer. These are calculated steps on ideal slabs, and no forecast of whether or where a film grows, even where the methods agree. A rule that we built on such steps called 22 of 50 published cases of selective deposition rightly (44%), where always saying “no selectivity” gets 25."], "members": [{"member": "APTES [(3-aminopropyl)triethoxysilane]", "note": "C₉H₂₂NO₃Si* → C₉H₂₀O₃Si + NH₂*.", "r²SCAN+rVV10": 2.88, "rev-vdW-DF2": 2.73, "optB88-vdW": 2.79, "HSE06-D3(BJ)": 2.88, "ωB97M-V": 3.01}, {"member": "AcOH [acetic acid]", "note": "C₂H₃O₂* + H* → AcOH. One of its bonds parts where no saddle was located, so its saddle is that of another stage. Its saddle is very loose, or another motion's. In r²SCAN+rVV10 its products lie 2.00 eV above that top, which can matter more to its rate. The layer is crowded, in that its weakest molecule gains 0.3 eV less than a lone one in r²SCAN+rVV10. Any one molecule's loss can relieve that, so a fast loss may only thin the layer.", "r²SCAN+rVV10": 2.13, "rev-vdW-DF2": 2.08, "optB88-vdW": 2.16, "HSE06-D3(BJ)": 2.16, "ωB97M-V": 2.2}, {"member": "BuNH₂ [butylamine]", "note": "C₄H₁₁N* → C₄H₈ + H₂N* + H*. Another proposed path, which might be lower, came to nothing in DFT. The layer is crowded, in that its weakest molecule gains 0.8 eV less than a lone one in r²SCAN+rVV10. Any one molecule's loss can relieve that, so a fast loss may only thin the layer.", "r²SCAN+rVV10": 1.62, "rev-vdW-DF2": 1.58, "optB88-vdW": 1.61, "HSE06-D3(BJ)": 1.74, "ωB97M-V": 1.71}, {"member": "CF₃COOH [trifluoroacetic acid]", "note": "C₂F₃O₂* + H* → CHF₃ + CO₂*. The layer is crowded, in that its weakest molecule gains 0.5 eV less than a lone one in r²SCAN+rVV10. Any one molecule's loss can relieve that, so a fast loss may only thin the layer.", "r²SCAN+rVV10": 2.97, "rev-vdW-DF2": 2.76, "optB88-vdW": 2.75, "HSE06-D3(BJ)": 3.11, "ωB97M-V": 3.15}, {"member": "CF₃C₂H₄SH [3,3,3-trifluoropropanethiol]", "note": "C₃H₄F₃S* → C₃H₃F₃ + S* + H*. The layer is crowded, in that its weakest molecule gains 0.5 eV less than a lone one in r²SCAN+rVV10. Any one molecule's loss can relieve that, so a fast loss may only thin the layer.", "r²SCAN+rVV10": 1.97, "rev-vdW-DF2": 1.86, "optB88-vdW": 1.87, "HSE06-D3(BJ)": 2.13, "ωB97M-V": 2.35}, {"member": "HCOOH [formic acid]", "note": "CHO₂* + H* → HCOOH. The path rises to its products with no saddle. The layer is crowded, in that its weakest molecule gains 0.3 eV less than a lone one in r²SCAN+rVV10. Any one molecule's loss can relieve that, so a fast loss may only thin the layer."}, {"member": "Hacac [acetylacetone (enol)]", "note": "C₅H₇O₂* + H* → Hacac. Its top is no saddle, but a structure on the way that stands in for one, so it's rough. The layer is crowded, in that its weakest molecule gains 0.3 eV less than a lone one in r²SCAN+rVV10. Any one molecule's loss can relieve that, so a fast loss may only thin the layer.", "rev-vdW-DF2": 3.66, "optB88-vdW": 3.76, "HSE06-D3(BJ)": 4.41, "ωB97M-V": 4.45}, {"member": "Hhfac [hexafluoroacetylacetone (enol)]", "note": "C₅HF₆O₂* + H* → Hhfac. In r²SCAN+rVV10 its products lie 0.37 eV above that top, which can matter more to its rate.", "r²SCAN+rVV10": 3.82, "rev-vdW-DF2": 3.54, "optB88-vdW": 3.62, "HSE06-D3(BJ)": 3.85, "ωB97M-V": 3.95}, {"member": "Hthd [2,2,6,6-tetramethyl-3,5-heptanedione (enol)]", "note": "C₁₁H₁₉O₂* + H* → Hthd. The path rises to its products with no saddle."}, {"member": "MeSO₃H [methanesulfonic acid]", "note": "CH₃O₃S* + H* → MeSO₃H. Another proposed path, which might be lower, came to nothing in DFT. In r²SCAN+rVV10 its products lie 1.07 eV above that top, which can matter more to its rate. The layer is crowded, in that its weakest molecule gains 0.3 eV less than a lone one in r²SCAN+rVV10. Any one molecule's loss can relieve that, so a fast loss may only thin the layer.", "r²SCAN+rVV10": 3.26, "rev-vdW-DF2": 3.01, "optB88-vdW": 3.03, "HSE06-D3(BJ)": 3.3, "ωB97M-V": 3.28}, {"member": "OctPO₃H₂ [octylphosphonic acid]", "note": "C₈H₁₈O₃P* + H* → C₈H₁₈ + HO₃P*. In r²SCAN+rVV10 its products lie 0.34 eV above that top, which can matter more to its rate. The layer is crowded, in that its weakest molecule gains 0.5 eV less than a lone one in r²SCAN+rVV10. Any one molecule's loss can relieve that, so a fast loss may only thin the layer.", "r²SCAN+rVV10": 2.9, "rev-vdW-DF2": 2.78, "optB88-vdW": 2.78, "HSE06-D3(BJ)": 3.06, "ωB97M-V": 3.01}, {"member": "PhCOOH [benzoic acid]", "note": "C₇H₅O₂* + H* → PhCOOH. Its saddle is very loose, or another motion's. In r²SCAN+rVV10 its products lie 1.07 eV above that top, which can matter more to its rate. The layer is crowded, in that its weakest molecule gains 0.3 eV less than a lone one in r²SCAN+rVV10. Any one molecule's loss can relieve that, so a fast loss may only thin the layer.", "r²SCAN+rVV10": 2.51, "rev-vdW-DF2": 2.26, "optB88-vdW": 2.32, "HSE06-D3(BJ)": 2.5, "ωB97M-V": 2.63}, {"member": "PhSH [benzenethiol]", "note": "C₆H₅S* + H* → PhSH. Its top is no saddle, but a structure on the way that stands in for one, so it's rough. In r²SCAN+rVV10 its products lie 0.92 eV above that top, which can matter more to its rate. The layer is crowded, in that its weakest molecule gains 0.4 eV less than a lone one in r²SCAN+rVV10. Any one molecule's loss can relieve that, so a fast loss may only thin the layer.", "r²SCAN+rVV10": 2.9, "rev-vdW-DF2": 2.68, "optB88-vdW": 2.68, "HSE06-D3(BJ)": 3.06, "ωB97M-V": 2.97}, {"member": "Si(nBu)(OH)₃ [butyltrihydroxysilane]", "note": "C₄H₁₁O₃Si* + H* → C₄H₁₀ + H₂O₃Si*.", "r²SCAN+rVV10": 3.05, "rev-vdW-DF2": 3.06, "optB88-vdW": 3.15, "HSE06-D3(BJ)": 3.16, "ωB97M-V": 3.21}, {"member": "Si(nPr)Cl₃ [trichloro(propyl)silane]", "note": "C₃H₈Cl₂NSi* + H* → C₃H₉Cl₂NSi. In r²SCAN+rVV10 its products lie 0.40 eV above that top, which can matter more to its rate. The layer is crowded, in that its weakest molecule gains 0.6 eV less than a lone one in r²SCAN+rVV10. Any one molecule's loss can relieve that, so a fast loss may only thin the layer.", "r²SCAN+rVV10": 2.75, "rev-vdW-DF2": 2.57, "optB88-vdW": 2.65, "HSE06-D3(BJ)": 2.74, "ωB97M-V": 2.85}, {"member": "SiMe₂Cl₂ [dichlorodimethylsilane]", "note": "C₂H₇ClNSi* + H* → C₂H₈ClNSi. In r²SCAN+rVV10 its products lie 1.09 eV above that top, which can matter more to its rate. The layer is crowded, in that its weakest molecule gains 0.4 eV less than a lone one in r²SCAN+rVV10. Any one molecule's loss can relieve that, so a fast loss may only thin the layer.", "r²SCAN+rVV10": 2.4, "rev-vdW-DF2": 2.25, "optB88-vdW": 2.33, "HSE06-D3(BJ)": 2.4, "ωB97M-V": 2.58}, {"member": "benzotriazole", "note": "C₆H₄N₃* + H* → benzotriazole. Its saddle is very loose, or another motion's. In r²SCAN+rVV10 its products lie 0.60 eV above that top, which can matter more to its rate. The layer is crowded, in that its weakest molecule gains 0.5 eV less than a lone one in r²SCAN+rVV10. Any one molecule's loss can relieve that, so a fast loss may only thin the layer.", "r²SCAN+rVV10": 3.16, "rev-vdW-DF2": 2.97, "optB88-vdW": 2.95, "HSE06-D3(BJ)": 3.22, "ωB97M-V": 3.17}, {"member": "ethanedithiol [1,2-ethanedithiol]", "note": "C₂H₅S₂* → C₂H₄S + S* + H*. The layer is crowded, in that its weakest molecule gains 0.3 eV less than a lone one in r²SCAN+rVV10. Any one molecule's loss can relieve that, so a fast loss may only thin the layer.", "r²SCAN+rVV10": 2.08, "rev-vdW-DF2": 1.95, "optB88-vdW": 2.0, "HSE06-D3(BJ)": 2.16, "ωB97M-V": 2.4}, {"member": "nPrCOOH [butanoic acid]", "note": "C₄H₇O₂* + H* → C₃H₈ + CO₂*. Another reaction is quicker, but mostly turns back (C₄H₇O₂* + H* → nPrCOOH). The layer is crowded, in that its weakest molecule gains 0.3 eV less than a lone one in r²SCAN+rVV10. Any one molecule's loss can relieve that, so a fast loss may only thin the layer.", "r²SCAN+rVV10": 3.61, "rev-vdW-DF2": 3.42, "optB88-vdW": 3.51, "HSE06-D3(BJ)": 3.77, "ωB97M-V": 4.01}, {"member": "tBuCOOH [pivalic acid]", "note": "C₅H₉O₂* + H* → tBuCOOH. One of its bonds parts where no saddle was located, so its saddle is that of another stage. In r²SCAN+rVV10 its products lie 0.77 eV above that top, which can matter more to its rate. The layer is crowded, in that its weakest molecule gains 0.5 eV less than a lone one in r²SCAN+rVV10. Any one molecule's loss can relieve that, so a fast loss may only thin the layer. ", "r²SCAN+rVV10": 3.13, "rev-vdW-DF2": 2.92, "optB88-vdW": 2.94, "HSE06-D3(BJ)": 3.16, "ωB97M-V": 3.16}, {"member": "triazole [1,2,4-triazole]", "note": "C₂H₂N₃* + H* → triazole. A stretch of its way has no located saddle, and a higher one may lie there. In r²SCAN+rVV10 its products lie 2.03 eV above that top, which can matter more to its rate. The layer is crowded, in that its weakest molecule gains 0.5 eV less than a lone one in r²SCAN+rVV10. Any one molecule's loss can relieve that, so a fast loss may only thin the layer.", "r²SCAN+rVV10": 1.73, "rev-vdW-DF2": 1.68, "optB88-vdW": 1.72, "HSE06-D3(BJ)": 1.77, "ωB97M-V": 1.8}]}, {"quantity": "the fastest reaction's effective free-energy barrier G at 250 °C, in eV, such that its rate for a site is (kT/h) exp(−G/kT)", "methods_and_checks": ["Each member is the first loss from one small, full layer, of a molecule from its better-held half (or of the nearest pairs, for a disulfide). A molecule's going back as it came is left out of the losses by heat. Which sorts were searched depends on what lies near those molecules, such as a proton of the face's, so a difference between members may be their packings' doing. A lower path, or another reaction altogether, may exist. Plane-wave PAW DFT on slabs in the DFT code. Learned potentials proposed the structures, r²SCAN+rVV10 converged them, and any other method is a single point on those. Energies have no zero-point terms. The fastest of the searched reactions is taken for each member, by transition-state theory at 250 °C and 10 Pa, so its sort can change along the series. No rate can exceed the gas's collisions with a site. A star marks what is bound to the surface, and an amorphous face is one small patch, whose sites may not be typical. A product can fall back until its by-product leaves, or until a further step uses it up, which is assumed to take a second. An H atom that splits off an arriving molecule on a metal is assumed not to return. This method's transition states missed our check against measurements: r²SCAN+rVV10 put 18 of 19, mostly of small molecules on silicon and metals, lower against the gas than experiments do, and was off by 0.38 eV on average (76% of their mean size, or 3.7 decades in a rate at 250 °C), and rev-vdW-DF2 by 0.30 eV (59%). A second check judged r²SCAN+rVV10's mean errors by pass marks that we fixed beforehand. Its measurements are mostly of small molecules, and its desorptions mostly of weakly bound ones, near 200 K. The 55 free-energy barriers to desorption from metals were 22% off, mostly too high, which passes, but is no better than guessing one value for all (rev-vdW-DF2 was 30% off, mostly too low, and misses). Without Au and Ag r²SCAN+rVV10's error is 32%, which would miss. The 31 on bare oxides and graphite were 18% off, which passes (rev-vdW-DF2 was 29% off, and misses). The 20 prefactors of desorption were 1.5 decades off, mostly too high, which only just passes, but is no better than guessing one value for all. The 16 free-energy barriers to a first reaction on metals were 26% off, mostly too low, which misses (rev-vdW-DF2 was 26% off, mostly too low, and misses). The 14 free-energy barriers to a layer's decomposition on metals were 51% off, mostly too high, which misses, and is no better than guessing one value for all (rev-vdW-DF2 was 50% off, and misses). The worst was four times too high, in a perfect layer that left its fragments no free site, and 3 more layers gave no value. The 10 chances that a precursor reacts at a collision were 4.2 decades off, too high in 8, which misses, and is no better than guessing one value for all (rev-vdW-DF2 was 4.0 decades off, too high in 8, and misses). About half of those references are our estimates from the dose that saturates a face, whereas the calculation is for its best site. The 12 chances that H₂ or CH₄ reacts at a collision with a metal were 1.6 decades off, too high in 12, which passes (rev-vdW-DF2 was 1.0 decades off, too high in 10, and passes). The 43 full layers' densities were 27% off, which misses. On metals the outcome was right for 42 of 43 molecules that react on heating, and 18 of 27 that leave whole, which misses. Another 5 of its slowest cases hadn't ended. No rate was checked for a precursor of Mo, Ru or Hf, on a native oxide, or for any precursor on a layer. These are calculated steps on ideal slabs, and no forecast of whether or where a film grows, even where the methods agree. A rule that we built on such steps called 22 of 50 published cases of selective deposition rightly (44%), where always saying “no selectivity” gets 25."], "members": [{"member": "APTES [(3-aminopropyl)triethoxysilane]", "note": "C₉H₂₂NO₃Si* → C₉H₂₀O₃Si + NH₂*. In r²SCAN+rVV10 that rate is 10^-13.9 s⁻¹.", "r²SCAN+rVV10": 2.8, "rev-vdW-DF2": 2.65, "optB88-vdW": 2.7, "HSE06-D3(BJ)": 2.8, "ωB97M-V": 2.92}, {"member": "AcOH [acetic acid]", "note": "C₂H₃O₂* + H* → AcOH. One of its bonds parts where no saddle was located, so its saddle is that of another stage. Its saddle is very loose, or another motion's. In r²SCAN+rVV10 its products lie 2.00 eV above that top, which can matter more to its rate. In r²SCAN+rVV10 that rate is 10^-20.9 s⁻¹. The layer is crowded, in that its weakest molecule gains 0.3 eV less than a lone one in r²SCAN+rVV10. Any one molecule's loss can relieve that, so a fast loss may only thin the layer.", "r²SCAN+rVV10": 3.52, "rev-vdW-DF2": 3.23, "optB88-vdW": 3.44, "HSE06-D3(BJ)": 3.55, "ωB97M-V": 3.63}, {"member": "BuNH₂ [butylamine]", "note": "C₄H₁₁N* → C₄H₈ + H₂N* + H*. Another proposed path, which might be lower, came to nothing in DFT. In r²SCAN+rVV10 that rate is 10^-2.3 s⁻¹. The layer is crowded, in that its weakest molecule gains 0.8 eV less than a lone one in r²SCAN+rVV10. Any one molecule's loss can relieve that, so a fast loss may only thin the layer.", "r²SCAN+rVV10": 1.59, "rev-vdW-DF2": 1.55, "optB88-vdW": 1.58, "HSE06-D3(BJ)": 1.71, "ωB97M-V": 1.68}, {"member": "CF₃COOH [trifluoroacetic acid]", "note": "C₂F₃O₂* + H* → CHF₃ + CO₂*. In r²SCAN+rVV10 that rate is 10^-14.0 s⁻¹. The layer is crowded, in that its weakest molecule gains 0.5 eV less than a lone one in r²SCAN+rVV10. Any one molecule's loss can relieve that, so a fast loss may only thin the layer.", "r²SCAN+rVV10": 2.81, "rev-vdW-DF2": 2.6, "optB88-vdW": 2.59, "HSE06-D3(BJ)": 2.95, "ωB97M-V": 2.99}, {"member": "CF₃C₂H₄SH [3,3,3-trifluoropropanethiol]", "note": "C₃H₄F₃S* → C₃H₃F₃ + S* + H*. In r²SCAN+rVV10 that rate is 10^-4.9 s⁻¹. The layer is crowded, in that its weakest molecule gains 0.5 eV less than a lone one in r²SCAN+rVV10. Any one molecule's loss can relieve that, so a fast loss may only thin the layer.", "r²SCAN+rVV10": 1.86, "rev-vdW-DF2": 1.74, "optB88-vdW": 1.76, "HSE06-D3(BJ)": 2.01, "ωB97M-V": 2.23}, {"member": "HCOOH [formic acid]", "note": "CHO₂* + H* → HCOOH. The path rises to its products with no saddle. In r²SCAN+rVV10 that rate is 10^-19.3 s⁻¹. The layer is crowded, in that its weakest molecule gains 0.3 eV less than a lone one in r²SCAN+rVV10. Any one molecule's loss can relieve that, so a fast loss may only thin the layer.", "r²SCAN+rVV10": 3.36, "rev-vdW-DF2": 3.08, "optB88-vdW": 3.22, "HSE06-D3(BJ)": 3.34, "ωB97M-V": 3.43}, {"member": "Hacac [acetylacetone (enol)]", "note": "C₅H₇O₂* + H* → Hacac. Its top is no saddle, but a structure on the way that stands in for one, so it's rough. In r²SCAN+rVV10 that rate is 10^-27.7 s⁻¹. The layer is crowded, in that its weakest molecule gains 0.3 eV less than a lone one in r²SCAN+rVV10. Any one molecule's loss can relieve that, so a fast loss may only thin the layer.", "rev-vdW-DF2": 3.66, "optB88-vdW": 3.76, "HSE06-D3(BJ)": 4.41, "ωB97M-V": 4.45}, {"member": "Hhfac [hexafluoroacetylacetone (enol)]", "note": "C₅HF₆O₂* + H* → Hhfac. In r²SCAN+rVV10 its products lie 0.37 eV above that top, which can matter more to its rate. In r²SCAN+rVV10 that rate is 10^-23.1 s⁻¹.", "r²SCAN+rVV10": 3.76, "rev-vdW-DF2": 3.48, "optB88-vdW": 3.58, "HSE06-D3(BJ)": 3.79, "ωB97M-V": 3.89}, {"member": "Hthd [2,2,6,6-tetramethyl-3,5-heptanedione (enol)]", "note": "C₁₁H₁₉O₂* + H* → Hthd. The path rises to its products with no saddle. In r²SCAN+rVV10 that rate is 10^-18.2 s⁻¹.", "r²SCAN+rVV10": 3.24, "rev-vdW-DF2": 2.89, "optB88-vdW": 3.43, "HSE06-D3(BJ)": 3.28, "ωB97M-V": 3.55}, {"member": "MeSO₃H [methanesulfonic acid]", "note": "CH₃O₃S* + H* → MeSO₃H. Another proposed path, which might be lower, came to nothing in DFT. In r²SCAN+rVV10 its products lie 1.07 eV above that top, which can matter more to its rate. In r²SCAN+rVV10 that rate is 10^-22.4 s⁻¹. The layer is crowded, in that its weakest molecule gains 0.3 eV less than a lone one in r²SCAN+rVV10. Any one molecule's loss can relieve that, so a fast loss may only thin the layer.", "r²SCAN+rVV10": 3.68, "rev-vdW-DF2": 3.37, "optB88-vdW": 3.6, "HSE06-D3(BJ)": 3.8, "ωB97M-V": 3.79}, {"member": "OctPO₃H₂ [octylphosphonic acid]", "note": "C₈H₁₈O₃P* + H* → C₈H₁₈ + HO₃P*. In r²SCAN+rVV10 its products lie 0.34 eV above that top, which can matter more to its rate. In r²SCAN+rVV10 that rate is 10^-13.0 s⁻¹. The layer is crowded, in that its weakest molecule gains 0.5 eV less than a lone one in r²SCAN+rVV10. Any one molecule's loss can relieve that, so a fast loss may only thin the layer.", "r²SCAN+rVV10": 2.71, "rev-vdW-DF2": 2.58, "optB88-vdW": 2.59, "HSE06-D3(BJ)": 2.86, "ωB97M-V": 2.82}, {"member": "PhCOOH [benzoic acid]", "note": "C₇H₅O₂* + H* → PhCOOH. Its saddle is very loose, or another motion's. In r²SCAN+rVV10 its products lie 1.07 eV above that top, which can matter more to its rate. In r²SCAN+rVV10 that rate is 10^-14.4 s⁻¹. The layer is crowded, in that its weakest molecule gains 0.3 eV less than a lone one in r²SCAN+rVV10. Any one molecule's loss can relieve that, so a fast loss may only thin the layer.", "r²SCAN+rVV10": 2.85, "rev-vdW-DF2": 2.42, "optB88-vdW": 2.86, "HSE06-D3(BJ)": 2.77, "ωB97M-V": 3.12}, {"member": "PhSH [benzenethiol]", "note": "C₆H₅S* + H* → PhSH. Its top is no saddle, but a structure on the way that stands in for one, so it's rough. In r²SCAN+rVV10 its products lie 0.92 eV above that top, which can matter more to its rate. In r²SCAN+rVV10 that rate is 10^-16.5 s⁻¹. The layer is crowded, in that its weakest molecule gains 0.4 eV less than a lone one in r²SCAN+rVV10. Any one molecule's loss can relieve that, so a fast loss may only thin the layer.", "r²SCAN+rVV10": 3.07, "rev-vdW-DF2": 2.81, "optB88-vdW": 3.05, "HSE06-D3(BJ)": 3.34, "ωB97M-V": 3.2}, {"member": "Si(nBu)(OH)₃ [butyltrihydroxysilane]", "note": "C₄H₁₁O₃Si* + H* → C₄H₁₀ + H₂O₃Si*. In r²SCAN+rVV10 that rate is 10^-15.9 s⁻¹.", "r²SCAN+rVV10": 3.01, "rev-vdW-DF2": 3.02, "optB88-vdW": 3.1, "HSE06-D3(BJ)": 3.11, "ωB97M-V": 3.17}, {"member": "Si(nPr)Cl₃ [trichloro(propyl)silane]", "note": "C₃H₈Cl₂NSi* + H* → C₃H₉Cl₂NSi. In r²SCAN+rVV10 its products lie 0.40 eV above that top, which can matter more to its rate. In r²SCAN+rVV10 that rate is 10^-13.1 s⁻¹. The layer is crowded, in that its weakest molecule gains 0.6 eV less than a lone one in r²SCAN+rVV10. Any one molecule's loss can relieve that, so a fast loss may only thin the layer.", "r²SCAN+rVV10": 2.71, "rev-vdW-DF2": 2.53, "optB88-vdW": 2.62, "HSE06-D3(BJ)": 2.7, "ωB97M-V": 2.81}, {"member": "SiMe₂Cl₂ [dichlorodimethylsilane]", "note": "C₂H₇ClNSi* + H* → C₂H₈ClNSi. In r²SCAN+rVV10 its products lie 1.09 eV above that top, which can matter more to its rate. In r²SCAN+rVV10 that rate is 10^-13.5 s⁻¹. The layer is crowded, in that its weakest molecule gains 0.4 eV less than a lone one in r²SCAN+rVV10. Any one molecule's loss can relieve that, so a fast loss may only thin the layer.", "r²SCAN+rVV10": 2.76, "rev-vdW-DF2": 2.43, "optB88-vdW": 2.72, "HSE06-D3(BJ)": 2.97, "ωB97M-V": 3.02}, {"member": "benzotriazole", "note": "C₆H₄N₃* + H* → benzotriazole. Its saddle is very loose, or another motion's. In r²SCAN+rVV10 its products lie 0.60 eV above that top, which can matter more to its rate. In r²SCAN+rVV10 that rate is 10^-19.4 s⁻¹. The layer is crowded, in that its weakest molecule gains 0.5 eV less than a lone one in r²SCAN+rVV10. Any one molecule's loss can relieve that, so a fast loss may only thin the layer.", "r²SCAN+rVV10": 3.36, "rev-vdW-DF2": 3.07, "optB88-vdW": 3.33, "HSE06-D3(BJ)": 3.54, "ωB97M-V": 3.57}, {"member": "ethanedithiol [1,2-ethanedithiol]", "note": "C₂H₅S₂* → C₂H₄S + S* + H*. In r²SCAN+rVV10 that rate is 10^-6.7 s⁻¹. The layer is crowded, in that its weakest molecule gains 0.3 eV less than a lone one in r²SCAN+rVV10. Any one molecule's loss can relieve that, so a fast loss may only thin the layer.", "r²SCAN+rVV10": 2.05, "rev-vdW-DF2": 1.92, "optB88-vdW": 1.97, "HSE06-D3(BJ)": 2.13, "ωB97M-V": 2.37}, {"member": "nPrCOOH [butanoic acid]", "note": "C₄H₇O₂* + H* → C₃H₈ + CO₂*. Another reaction is quicker, but mostly turns back (C₄H₇O₂* + H* → nPrCOOH). In r²SCAN+rVV10 that rate is 10^-20.3 s⁻¹. The layer is crowded, in that its weakest molecule gains 0.3 eV less than a lone one in r²SCAN+rVV10. Any one molecule's loss can relieve that, so a fast loss may only thin the layer.", "r²SCAN+rVV10": 3.46, "rev-vdW-DF2": 3.27, "optB88-vdW": 3.36, "HSE06-D3(BJ)": 3.62, "ωB97M-V": 3.86}, {"member": "tBuCOOH [pivalic acid]", "note": "C₅H₉O₂* + H* → tBuCOOH. One of its bonds parts where no saddle was located, so its saddle is that of another stage. In r²SCAN+rVV10 its products lie 0.77 eV above that top, which can matter more to its rate. In r²SCAN+rVV10 that rate is 10^-17.7 s⁻¹. The layer is crowded, in that its weakest molecule gains 0.5 eV less than a lone one in r²SCAN+rVV10. Any one molecule's loss can relieve that, so a fast loss may only thin the layer. ", "r²SCAN+rVV10": 3.19, "rev-vdW-DF2": 2.89, "optB88-vdW": 3.21, "HSE06-D3(BJ)": 3.21, "ωB97M-V": 3.36}, {"member": "triazole [1,2,4-triazole]", "note": "C₂H₂N₃* + H* → triazole. A stretch of its way has no located saddle, and a higher one may lie there. In r²SCAN+rVV10 its products lie 2.03 eV above that top, which can matter more to its rate. In r²SCAN+rVV10 that rate is 10^-17.7 s⁻¹. The layer is crowded, in that its weakest molecule gains 0.5 eV less than a lone one in r²SCAN+rVV10. Any one molecule's loss can relieve that, so a fast loss may only thin the layer.", "r²SCAN+rVV10": 3.19, "rev-vdW-DF2": 2.95, "optB88-vdW": 3.09, "HSE06-D3(BJ)": 3.3, "ωB97M-V": 3.27}]}]}